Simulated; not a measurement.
{"series": "Capture at the levels of O_i–O_i in bixbyite In₂O₃", "what_changes": "the charge", "about": "These values are gathered from the members' own records, and the series may have further members that aren't given here. A pair of members is compared in the methods that have both. The methods disagree on it if two put it in opposite orders, each by more than any stated margin, and it's otherwise too close to tell if one is within that margin. Signs are counted likewise. A percentage is null where the mean size is within the margin. Agreement between methods doesn't show that they're right.", "quantities": [{"quantity": "the level above the valence band, in eV", "methods_and_checks": ["DFT, in supercells of 120 to 224 sites, with the screened hybrid HSE06, r²SCAN with 1/ε∞ of exact exchange (DD-r²SCAN), the middle-range hybrid HISS and plain r²SCAN. Each has its own band edges and its own curves, along the line between the two charges' minima. A small v is a vacancy. HSE06's levels passed their lab check, missing 55 measured ones, mostly in Si, Ge and GaN, by 0.13 eV on average (10% of the gap), while HISS's and r²SCAN's failed it. HSE06's differences within a host missed by 0.14 eV, nearly their own mean size, its only three in oxides were about 0.4 eV too shallow, and no gate oxide or silicon nitride was checked."], "members": [{"member": "(+1/0)", "HSE06": 1.11, "DD-r²SCAN": 1.54, "HISS": 1.52}, {"member": "(-1/-2)", "note": "-1 is never the stable charge. Its own record has further notes.", "HSE06": 1.95, "DD-r²SCAN": 2.47, "HISS": 2.36, "r²SCAN": 1.36}], "agreement": {"margin": 0.03, "all methods": {"on_each_member's_sign": {"disagree": 0}, "on_each_pair's_order": {"disagree": 0}}, "DD-r²SCAN against HSE06": {"on_each_member's_sign": {"disagree": 0}, "on_each_pair's_order": {"disagree": 0}, "mean_difference": 0.475, "mean_absolute_difference_as_percent_of_the_mean_size": 31.0, "mean_absolute_difference_in_changes_between_members_as_percent_of_their_mean_size": 10.7}, "HISS against HSE06": {"on_each_member's_sign": {"disagree": 0}, "on_each_pair's_order": {"disagree": 0}, "mean_difference": 0.41, "mean_absolute_difference_as_percent_of_the_mean_size": 26.8, "mean_absolute_difference_in_changes_between_members_as_percent_of_their_mean_size": 0.0}}}, {"quantity": "the mean of the two charges' relaxation energies, in eV", "methods_and_checks": ["DFT, in supercells of 120 to 224 sites, with the screened hybrid HSE06, r²SCAN with 1/ε∞ of exact exchange (DD-r²SCAN), the middle-range hybrid HISS and plain r²SCAN. Each has its own band edges and its own curves, along the line between the two charges' minima. A small v is a vacancy. These missed their lab check: 20 in HSE06, mostly in GaN, were too large by 0.17 eV on average (53% of their mean), as an offset and not a factor, though changes within a host were good to 28%."], "members": [{"member": "(+1/0)", "HSE06": 1.28, "DD-r²SCAN": 1.37, "HISS": 1.54}, {"member": "(-1/-2)", "note": "-1 is never the stable charge. Its own record has further notes.", "HSE06": 1.26, "DD-r²SCAN": 1.37, "HISS": 1.49, "r²SCAN": 0.93}], "agreement": {"margin": 0.03, "all methods": {"on_each_member's_sign": {"disagree": 0}, "on_each_pair's_order": {"agree": 0, "disagree": 0}}, "DD-r²SCAN against HSE06": {"on_each_member's_sign": {"disagree": 0}, "on_each_pair's_order": {"agree": 0, "disagree": 0}, "mean_absolute_difference_as_percent_of_the_mean_size": 7.9, "mean_absolute_difference_in_changes_between_members_as_percent_of_their_mean_size": null}, "HISS against HSE06": {"on_each_member's_sign": {"disagree": 0}, "on_each_pair's_order": {"agree": 0, "disagree": 0}, "mean_difference": 0.245, "mean_absolute_difference_as_percent_of_the_mean_size": 19.3, "mean_absolute_difference_in_changes_between_members_as_percent_of_their_mean_size": null}}}, {"quantity": "the classical barrier to capturing an electron, in eV, where the level is in the gap and the curves give one under 2.5", "methods_and_checks": ["DFT, in supercells of 120 to 224 sites, with the screened hybrid HSE06, r²SCAN with 1/ε∞ of exact exchange (DD-r²SCAN), the middle-range hybrid HISS and plain r²SCAN. Each has its own band edges and its own curves, along the line between the two charges' minima. A small v is a vacancy. These missed their lab check: half of 16 in HSE06 were 0.12 to 2.3 eV where the measured activation energy is under 0.09, so a high one doesn't show that the real capture is slow."], "members": [{"member": "(+1/0)", "HSE06": 0.0, "DD-r²SCAN": 0.02, "HISS": 0.02}, {"member": "(-1/-2)", "note": "-1 is never the stable charge. Its own record has further notes.", "DD-r²SCAN": 0.04, "HISS": 0.03}]}, {"quantity": "the classical barrier to capturing a hole, in eV, where the level is in the gap and the curves give one under 2.5", "methods_and_checks": ["DFT, in supercells of 120 to 224 sites, with the screened hybrid HSE06, r²SCAN with 1/ε∞ of exact exchange (DD-r²SCAN), the middle-range hybrid HISS and plain r²SCAN. Each has its own band edges and its own curves, along the line between the two charges' minima. A small v is a vacancy. These missed their lab check: half of 16 in HSE06 were 0.12 to 2.3 eV where the measured activation energy is under 0.09, so a high one doesn't show that the real capture is slow."], "members": [{"member": "(+1/0)", "note": "HSE06's, DD-r²SCAN's and HISS's rest on an extended curve.", "HSE06": 0.0, "DD-r²SCAN": 0.02, "HISS": 0.0}, {"member": "(-1/-2)", "note": "-1 is never the stable charge. Its own record has further notes. HSE06's is 0.2 to 0.3, by where the extension begins. DD-r²SCAN's and HISS's rest on an extended curve."}]}]}